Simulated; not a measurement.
{"formula": "YNbPd2Sn2", "space_group": "Pmn2_1", "property": "Seebeck coefficient against doping and temperature", "of": {"carriers": "electrons"}, "method": {"name": "Boltzmann equation at a constant relaxation time, on HSE06's bands with spin–orbit coupling, as our own script fitted them to its levels and r²SCAN's", "program": "The DFT code and BoltzTraP2 26.3.1", "known_error": "In our tests on 16 doped crystals with gaps under 1 eV in r²SCAN, it missed 66 measured coefficients by 20 μV/K in the median, and nine in ten by under 70. Our checks add no k-points between the lines that a note describes, so a value can occasionally be off by several times what they show, above all where many bands cross near an edge, as in a supercell."}, "notes": ["In an intermetallic compound of a transition metal, HSE06 can make the gap far too wide.", "The undoped values hang on the gap, and the coefficient above all on the assumption that electrons and holes have the same relaxation time. At 300 K they hold only for a perfect crystal, since a real one's defects can outnumber so few carriers.", "Each mass is that of one parabolic band with as many electrons and the same conductivity or Seebeck coefficient. Those are of the electrons alone, and count the undoped crystal's own among them.", "The values without an axis are for grains of all orientations side by side.", "While one sign of carrier conducts, the coefficient depends on how the relaxation time changes with energy, and not on its length. The second set of values has scattering in proportion to the density of states, which in doped crystals missed measurements by more, nearly always falling short, and sometimes had the wrong sign.", "The highest power factor is sought among the dopings of 10¹⁷ to 10²¹ per cm³ that give the coefficient the carriers' own sign, and leave the Fermi level within 0.5 eV of the gap.", "Doping only moves the Fermi level in the static crystal's bands, which is crude at 10²¹ per cm³. Phonon drag and polarons are left out, and whether the crystal can be so doped or so heated isn't calculated.", "The remaining notes are on the crystal's structure and ground state.", "In an intermetallic compound, boride, carbide or silicide of a transition metal, the gap in r²SCAN can be too wide as well as too narrow."], "structure": {"cell": {"a": 4.498, "b": 9.052, "c": 6.425}, "sites": [["Y", "2a", 0, 0.1219, 0], ["Nb", "2a", 0, 0.6238, 0.0054], ["Pd", "2a", 0, 0.3886, 0.2633], ["Pd", "2a", 0, 0.8554, 0.2385], ["Sn", "2a", 0, 0.1334, 0.4929], ["Sn", "2a", 0, 0.6206, 0.5158]], "relaxed_in": "r²SCAN", "starting_structure": "a calculated one from the Open Quantum Materials Database"}, "values": {"net_doping_per_cm3": [1e+18, 1e+19, 1e+20, 1e+21], "seebeck_coefficient_microvolt_per_K": {"300 K": [-507, -314, -148, -41], "600 K": [-460, -418, -232, -82], "900 K": [-147, -310, -282, -116]}, "seebeck_coefficient_with_scattering_by_density_of_states_microvolt_per_K": {"300 K": [-413, -224, -87, -18], "600 K": [-421, -336, -160, -37], "900 K": [-202, -291, -211, -60]}, "seebeck_coefficient_by_axis_microvolt_per_K": {"a": {"300 K": [-518, -326, -157, -47], "600 K": [-482, -432, -245, -90], "900 K": [-132, -311, -294, -124]}, "b": {"300 K": [-499, -306, -138, -42], "600 K": [-302, -402, -219, -84], "900 K": [7, -208, -272, -120]}, "c": {"300 K": [-503, -310, -146, -37], "600 K": [-501, -415, -228, -74], "900 K": [-223, -344, -276, -109]}}, "conductivity_over_relaxation_time_1e18_per_ohm_m_s": {"300 K": [0.043, 0.42, 4.1, 32], "600 K": [0.052, 0.38, 3.7, 30], "900 K": [0.39, 0.54, 3.4, 28]}, "conductivity_over_relaxation_time_by_axis_1e18_per_ohm_m_s": {"a": {"300 K": [0.038, 0.38, 3.8, 36], "600 K": [0.051, 0.38, 3.7, 34], "900 K": [0.41, 0.56, 3.6, 32]}, "b": {"300 K": [0.022, 0.21, 2.0, 12], "600 K": [0.028, 0.18, 1.7, 12], "900 K": [0.23, 0.26, 1.4, 11]}, "c": {"300 K": [0.069, 0.68, 6.4, 48], "600 K": [0.079, 0.6, 5.8, 44], "900 K": [0.53, 0.78, 5.1, 40]}}, "undoped_seebeck_coefficient_microvolt_per_K": {"300 K": -164, "600 K": -148, "900 K": -118}, "undoped_seebeck_coefficient_with_scattering_by_density_of_states_microvolt_per_K": {"300 K": -263, "600 K": -210, "900 K": -184}, "undoped_seebeck_coefficient_by_axis_microvolt_per_K": {"a": {"300 K": -516, "600 K": -175, "900 K": -102}, "b": {"300 K": 443, "600 K": 128, "900 K": 36}, "c": {"300 K": -423, "600 K": -274, "900 K": -200}}, "undoped_conductivity_over_relaxation_time_1e18_per_ohm_m_s": {"300 K": 5e-05, "600 K": 0.033, "900 K": 0.38}, "undoped_conductivity_over_relaxation_time_by_axis_1e18_per_ohm_m_s": {"a": {"300 K": 3.4e-05, "600 K": 0.03, "900 K": 0.4}, "b": {"300 K": 4.9e-05, "600 K": 0.023, "900 K": 0.23}, "c": {"300 K": 6.8e-05, "600 K": 0.044, "900 K": 0.51}}, "undoped_carriers_of_each_sign_per_cm3": {"300 K": 670000000000000.0, "600 K": 5.3e+17, "900 K": 7.1e+18}, "fermi_level_above_the_conduction_band_bottom_eV": {"300 K": [-0.08, -0.01, 0.07, 0.25], "600 K": [-0.22, -0.11, 0.03, 0.24], "900 K": [-0.24, -0.2, -0.04, 0.22]}, "conductivity_mass_in_electron_masses": {"300 K": [0.66, 0.67, 0.7, 0.88], "600 K": [0.73, 0.74, 0.76, 0.93], "900 K": [0.82, 0.83, 0.84, 1.0]}, "seebeck_mass_in_electron_masses": {"300 K": [1.1, 1.1, 1.3, 1.4], "600 K": [1.3, 1.3, 1.4, 1.4], "900 K": [1.4, 1.4, 1.4, 1.4]}, "highest_power_factor_over_relaxation_time_1e10_W_per_m_K2_s": {"300 K": 9.3, "600 K": 25, "900 K": 40}, "doping_at_that_power_factor_per_cm3": {"300 K": 2e+20, "600 K": 4e+20, "900 K": 6e+20}, "seebeck_coefficient_at_that_power_factor_microvolt_per_K": {"300 K": -111, "600 K": -142, "900 K": -153}, "gap_of_these_bands_eV": 0.54}, "ground_state": {"method": "r²SCAN", "program": "dft", "energy_above_hull_meV_per_atom": 30, "magnetic_order": "none"}, "notes_on_the_results": {"notes": ["The bands are r²SCAN's, corrected by a fit to HSE06's own levels at 38 k-points. Near the edges the fit misses a point that is left out of it by about 4 meV, on average.", "The bands have a gap of 0.54 eV, against a gap of 0.42 eV in r²SCAN with spin–orbit coupling. HSE06 was made self-consistent on a thin k-mesh, which can widen a narrow gap by about 0.05 eV.", "Within 0.3 eV of their bottom, the conduction bands have minima at the zone-boundary point k = (0.5, 0, 0) (one valley), at the zone-boundary point k = (0.5, 0, 0) (one valley, 0.03 eV higher) and at Γ (one valley, 0.16 eV higher). Here k is in the reciprocal axes of the conventional cell. Valleys with a barrier of under 15 meV between them count as one. Where two bands cross, the interpolation can make the crossing look like a valley.", "The sums count the calculated bands' states within 1.2 eV of the band edges, with BoltzTraP2's limit on the Fermi function's argument (fd._FD_XMAX) set to 60. For the second set, our script finds the mean squared velocity at each energy in bins of 0.005 meV, on up to eight randomly shifted k-meshes.", "BoltzTraP2 interpolated the bands from 820 k-points that symmetry leaves distinct, and misses further points near the edges by about 1 meV. The crystal's lattice planes lie up to 9.1 Å apart, so each k-point near a band edge was put on a line of 16 across the zone, at right angles to those planes. As a check, the sums were repeated with lines of half as many, and with a Fourier series that is smoother from one line to the next, each time with other random shifts. That changes the given tables of Seebeck coefficients and conductivities by 3% or less, with a coefficient's size taken as at least 86 μV/K and at most 500.", "The undoped crystal's own electrons and holes change the coefficient by 10 μV/K or more up to 10¹⁸ per cm³ at 600 K and up to 10¹⁹ at 900 K, and the second set's often at heavier doping and lower temperature too. Those values hang on the gap, and on giving electrons and holes the same relaxation time."]}, "run_times": {"this_property": ["r²SCAN+SOC single point with band energies, 7 runs (12 atoms, 80 k-points): from 33 s (bands at 11 k-points) to 1.8 min (bands at 56 k-points) on 16 vCPUs, summing to 7.6 min.", "Gaussian-process model of a hybrid's correction to the bands, 3 runs: 2 to 3 s each on 4 vCPUs, summing to 8 s.", "HSE06+SOC single point with band energies, 3 runs (12 atoms, 18 k-points, light settings): from 2.0 min to 2.5 min (both of those: bands at 9 k-points) on 32 vCPUs (Intel Xeon), summing to 6.7 min.", "r²SCAN+SOC single point with band energies, 8 runs (12 atoms, 80 k-points): from 74 s to 95 s (both of those: bands at 74 k-points) on 16 vCPUs (Intel Xeon), summing to 11 min.", "BoltzTraP2, band interpolation and Boltzmann transport, 3 runs (12 atoms, 28 bands): from 26 s (438 irreducible k-points) to 41 s (820 irreducible k-points) on 4 vCPUs (AMD EPYC), summing to 1.7 min.", "BoltzTraP2, band interpolation and search for valleys (12 atoms, 28 bands, 233 irreducible k-points): 4 s on 4 vCPUs (AMD EPYC).", "Together these used 8.6 vCPU-hours."]}}